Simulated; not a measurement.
{"formula": "GaAl3O6", "space_group": "P-1", "property": "Seebeck coefficient against doping and temperature", "of": {"carriers": "holes"}, "method": {"name": "Boltzmann equation at a constant relaxation time, on HSE06's bands with spin–orbit coupling, as our own script fitted them to its levels and r²SCAN's", "program": "The DFT code and BoltzTraP2 26.3.1"}, "notes": ["BoltzTraP2 interpolated the bands from 345 k-points that symmetry leaves distinct, and misses further points near the edges by about 1 meV.", "Each mass is that of one parabolic band with as many holes and the same conductivity or Seebeck coefficient.", "The values without an axis are for grains of all orientations side by side. In so low a symmetry the axes are the conductivity's principal ones, which are found anew at each doping and temperature.", "While one sign of carrier conducts, the coefficient depends on how the relaxation time changes with energy, and not on its length. The second set of values has scattering in proportion to the density of states, which in doped crystals missed measurements by more, nearly always falling short, and sometimes had the wrong sign.", "Doping only moves the Fermi level in the static crystal's bands, which is crude at 10²¹ per cm³. Phonon drag and polarons are left out, and whether the crystal can be so doped or so heated isn't calculated.", "The remaining notes are on the crystal's structure and ground state.", "The gap in r²SCAN is typically 20 to 30% too narrow, by our tests."], "caution": "Some of these results are doubtful; see the notes after them.", "structure": {"cell": {"a": 5.67, "b": 5.864, "c": 6.13, "alpha": 76.17, "beta": 76.28, "gamma": 89.99}, "sites": [["Ga", "2i", 0.2041, 0.2051, 0.181], ["Al", "2i", 0.2035, 0.7043, 0.1822], ["Al", "2i", 0.3173, 0.0799, 0.6822], ["Al", "2i", 0.3179, 0.579, 0.6813], ["O", "2i", 0.1093, 0.3299, 0.6803], ["O", "2i", 0.1165, 0.8329, 0.6678], ["O", "2i", 0.2577, 0.5078, 0.003], ["O", "2i", 0.2586, 0.9907, 0.0034], ["O", "2i", 0.433, 0.6613, 0.3453], ["O", "2i", 0.4389, 0.1643, 0.3518]], "relaxed_in": "r²SCAN", "starting_structure": "an ordered model of a disordered alloy, made by putting other elements into a structure from the Materials Project or the Crystallography Open Database and relaxing it with the learned potential PET-OMat"}, "values": {"net_doping_per_cm3": [1e+18, 1e+19, 1e+20, 1e+21], "seebeck_coefficient_microvolt_per_K": {"300 K": [672, 474, 279, 110], "600 K": [757, 558, 361, 171], "900 K": [797, 599, 400, 205]}, "seebeck_coefficient_with_scattering_by_density_of_states_microvolt_per_K": {"300 K": [630, 432, 238, 71], "600 K": [705, 507, 309, 120], "900 K": [748, 550, 352, 158]}, "seebeck_coefficient_by_axis_microvolt_per_K": {"best conducting": {"300 K": [683, 485, 289, 122], "600 K": [773, 575, 377, 186], "900 K": [807, 608, 410, 212]}, "second": {"300 K": [650, 452, 256, 85], "600 K": [727, 529, 332, 144], "900 K": [776, 577, 380, 188]}, "third": {"300 K": [690, 492, 295, 114], "600 K": [759, 560, 362, 165], "900 K": [798, 600, 401, 205]}}, "conductivity_over_relaxation_time_1e18_per_ohm_m_s": {"300 K": [0.0085, 0.085, 0.86, 8.9], "600 K": [0.0084, 0.084, 0.84, 8.2], "900 K": [0.0074, 0.074, 0.74, 7.0]}, "conductivity_over_relaxation_time_by_axis_1e18_per_ohm_m_s": {"best conducting": {"300 K": [0.012, 0.12, 1.2, 13], "600 K": [0.013, 0.13, 1.3, 14], "900 K": [0.012, 0.12, 1.2, 12]}, "second": {"300 K": [0.0093, 0.093, 0.92, 7.8], "600 K": [0.0074, 0.074, 0.73, 6.3], "900 K": [0.0058, 0.058, 0.57, 5.1]}, "third": {"300 K": [0.0044, 0.044, 0.46, 5.4], "600 K": [0.0047, 0.047, 0.47, 4.7], "900 K": [0.0042, 0.042, 0.42, 3.9]}}, "fermi_level_below_the_valence_band_top_eV": {"300 K": [-0.14, -0.08, -0.01, 0.09], "600 K": [-0.33, -0.21, -0.09, 0.06], "900 K": [-0.55, -0.37, -0.19, 0.01]}, "conductivity_mass_in_electron_masses": {"300 K": [3.3, 3.3, 3.3, 3.2], "600 K": [3.4, 3.4, 3.4, 3.4], "900 K": [3.8, 3.8, 3.8, 4.0]}, "seebeck_mass_in_electron_masses": {"300 K": [4.0, 4.0, 4.0, 4.0], "600 K": [3.8, 3.8, 3.8, 3.7], "900 K": [3.5, 3.5, 3.5, 3.3]}, "highest_power_factor_over_relaxation_time_1e10_W_per_m_K2_s": {"300 K": 11, "600 K": 24, "900 K": 29}, "doping_at_that_power_factor_per_cm3": {"300 K": 1e+21, "600 K": 1e+21, "900 K": 1e+21}, "seebeck_coefficient_at_that_power_factor_microvolt_per_K": {"300 K": 110, "600 K": 171, "900 K": 205}, "gap_of_these_bands_eV": 5.77}, "ground_state": {"method": "r²SCAN", "program": "dft", "energy_above_hull_meV_per_atom": 12, "magnetic_order": "none"}, "notes_on_the_results": {"notes": ["The bands are r²SCAN's, corrected by a fit to HSE06's own levels at 42 k-points. Near the edges the fit misses a point that is left out of it by about 5 meV, on average.", "The bands have a gap of 5.77 eV, against a gap of 4.65 eV in r²SCAN with spin–orbit coupling.", "Within 0.3 eV of their top, the valence bands have maxima at the zone-boundary point k = (0.5, 0, 0.5) (one valley), at Γ (one valley, 0.16 eV lower), at the zone-boundary point k = (0, 0.5, 0) (one valley, 0.28 eV lower) and at a point near k = (0.37, 0.5, 0.56) (2 valleys, 0.29 eV lower). Here k is in the reciprocal axes of the conventional cell. Valleys with a barrier of under 15 meV between them count as one.", "The highest power factor is sought among the dopings of 10¹⁷ to 10²¹ per cm³ that give the coefficient the carriers' own sign, and leave the Fermi level within 0.5 eV of the gap. At 300, 600 and 900 K it is still rising at one of those limits."], "on_the_method": {"known_error": "In our only tests with gaps over 1 eV in r²SCAN, on three oxides and TiCoSb, whose gaps reach 2.2 eV, it fell short of all 14 measured coefficients, typically by a third."}}, "run_times": {"this_property": ["r²SCAN+SOC single point with band energies, 6 runs (20 atoms, 48 k-points): from 11 s (bands at 10 k-points) to 29 s (bands at 94 k-points) on 16 vCPUs (AMD EPYC), summing to 2.2 min.", "Gaussian-process model of a hybrid's correction to the bands, 3 runs: 2 s each on 4 vCPUs (AMD EPYC), summing to 6 s.", "HSE06+SOC single point with band energies, 2 runs (20 atoms, 18 k-points, light settings): 84 s (bands at 14 k-points) and 1.7 min (bands at 18 k-points) on 16 vCPUs (AMD EPYC).", "BoltzTraP2, band interpolation and Boltzmann transport (20 atoms, 8 bands, 345 irreducible k-points): 9 s on 4 vCPUs (AMD EPYC).", "BoltzTraP2, band interpolation and search for valleys (20 atoms, 8 bands, 345 irreducible k-points): 5 s on 4 vCPUs (AMD EPYC).", "Together these used 86 vCPU-minutes."]}}